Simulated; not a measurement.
{"formula": "Mn13Al4Sb2Si2O28", "space_group": "C2/m", "property": "dielectric response", "method": {"name": "r²SCAN+U (U = 1.7 eV on Mn) finite displacements for the vibrations and the Born charges, by forces and Berry phases, and HSE06 perturbation theory for the electronic permittivity, at 0 K, in its magnetic order and averaged over that order's domains", "program": "dft", "known_error": "In our tests of this method on magnetic insulators in which HSE06 gave a value, most of them with a U, the electronic permittivity was typically 5% from the measured one (12 crystals, whose mean errors reached 10%), and the static one typically 7% (15, many measured at room temperature, whose mean errors reached 21%)."}, "notes": ["Perturbation theory here doesn't take r²SCAN with spin, so the electronic permittivity is HSE06's, on the same structure.", "The indices and the reflectance, at normal incidence, hold well below the gap and above the vibrations, and the polarisability is by Clausius and Mossotti's relation. A single permittivity is a mean over directions, and the single index and the reflectance follow from the mean electronic permittivity. The principal indices are listed lowest first, and the birefringence is their spread.", "Tensors have x along a and y in the plane of a and b, and a Born tensor is that of the atom at its site's listed position, with a row for each direction of the field. An element's sites are numbered in the structure's order.", "The listed frequencies are harmonic, at Γ and transverse, with each degenerate set given once. Stability away from Γ wasn't calculated.", "The values leave out spin–orbit coupling.", "The remaining notes are on the crystal's structure and ground state.", "In our tests on oxides of divalent Mn or Ni, the gap in r²SCAN with a U was mostly too narrow, by up to 1.8 eV.", "r²SCAN+U can choose the wrong magnetic order, or give one to a crystal that really has none."], "caution": "The crystal's structure or ground state is in some doubt; see the notes after the results.", "structure": {"cell": {"a": 5.576, "b": 22.897, "c": 9.106, "beta": 100.77}, "sites": [["Mn", "2a", 0, 0, 0], ["Mn", "4g", 0, 0.2873, 0], ["Mn", "4g", 0, 0.4273, 0], ["Mn", "8j", 0.2166, 0.1455, 0.6435], ["Mn", "8j", 0.2229, 0.4297, 0.6515], ["Al", "8j", 0.2366, 0.2849, 0.6814], ["Sb", "4g", 0, 0.1411, 0], ["Si", "4i", 0.2361, 0, 0.6894], ["O", "4i", 0.0589, 0, 0.3522], ["O", "4i", 0.3129, 0, 0.8717], ["O", "8j", 0.0826, 0.2748, 0.3533], ["O", "8j", 0.1537, 0.4413, 0.3791], ["O", "8j", 0.1692, 0.1516, 0.3997], ["O", "8j", 0.1883, 0.2072, 0.1184], ["O", "8j", 0.1936, 0.0778, 0.1151], ["O", "8j", 0.2381, 0.3547, 0.1206]], "relaxed_in": "r²SCAN+U (U = 1.7 eV on Mn)", "starting_structure": "a calculated one from the Materials Project"}, "values": {"static_permittivity": 10.4, "electronic_permittivity": 3.5, "ionic_permittivity": 6.92, "refractive_index": 1.87, "principal_refractive_indices": [1.846, 1.88, 1.885], "birefringence": 0.039, "reflectance_below_the_gap": 0.092, "electronic_polarisability_Å3_per_formula_unit": 61.9, "static_permittivity_tensor": [[9.03, 0, 0.24], [0, 9.42, 0], [0.24, 0, 12.8]], "electronic_permittivity_tensor": [[3.55, 0, 0], [0, 3.53, 0], [0, 0, 3.41]], "born_charges_e": [{"site": "Mn1", "mean": 2.35, "tensor": [[2.26, 0, -0.2], [0, 2.88, 0], [-0.23, 0, 1.91]]}, {"site": "Mn2", "mean": 2.34, "tensor": [[2.61, 0, 0.07], [0, 2.62, 0], [0.02, 0, 1.8]]}, {"site": "Mn3", "mean": 2.3, "tensor": [[2.69, 0, 0.06], [0, 2.38, 0], [0.14, 0, 1.83]]}, {"site": "Mn4", "mean": 2.3, "tensor": [[2.06, 0.02, -0.09], [0.05, 2.18, 0.04], [0, 0, 2.66]]}, {"site": "Mn5", "mean": 2.22, "tensor": [[2.09, 0.05, 0.1], [0, 2.07, -0.15], [0.06, -0.01, 2.5]]}, {"site": "Al", "mean": 2.78, "tensor": [[2.68, 0.1, 0.06], [0, 2.76, 0.09], [-0.02, -0.09, 2.92]]}, {"site": "Sb", "mean": 4.34, "tensor": [[4.63, 0, 0.03], [0, 4.66, 0], [-0.05, 0, 3.75]]}, {"site": "Si", "mean": 3.22, "tensor": [[3.22, 0, -0.09], [0, 3.12, 0], [-0.14, 0, 3.33]]}, {"site": "O1", "mean": -1.92, "tensor": [[-2.43, 0, -0.22], [0, -1.84, 0], [-0.16, 0, -1.49]]}, {"site": "O2", "mean": -1.99, "tensor": [[-1.71, 0, -0.03], [0, -1.82, 0], [-0.02, 0, -2.43]]}, {"site": "O3", "mean": -2.01, "tensor": [[-2.17, 0.04, -0.05], [0.11, -2.18, -0.09], [-0.03, -0.07, -1.69]]}, {"site": "O4", "mean": -2.0, "tensor": [[-1.97, -0.24, 0.12], [-0.25, -2.2, 0.28], [0.12, 0.26, -1.82]]}, {"site": "O5", "mean": -1.99, "tensor": [[-1.86, -0.03, 0.05], [-0.01, -2.05, 0.1], [0.06, 0.08, -2.07]]}, {"site": "O6", "mean": -2.04, "tensor": [[-1.84, -0.22, -0.11], [-0.19, -2.13, -0.27], [-0.05, -0.23, -2.15]]}, {"site": "O7", "mean": -2.0, "tensor": [[-1.88, 0.18, -0.09], [0.16, -2.01, 0.21], [-0.15, 0.25, -2.11]]}, {"site": "O8", "mean": -2.0, "tensor": [[-2.18, -0.08, 0.14], [-0.1, -1.71, 0.02], [0.2, 0.06, -2.09]]}], "infrared_active_frequencies_cm-1": [90, 92, 102, 104, 105, 130, 135, 141, 150, 155, 158, 164, 166, 176, 189, 194, 203, 205, 210, 218, 222, 229, 233, 237, 252, 253, 264, 268, 273, 277, 293, 304, 310, 317, 331, 340, 353, 365, 374, 376, 379, 395, 402, 412, 416, 419, 424, 456, 458, 462, 476, 483, 490, 517, 523, 537, 559, 576, 595, 610, 634, 662, 692, 735, 740, 751, 813, 821, 828, 869, 912, 940], "permittivity_that_each_adds": [0.02, 0.08, 0.0, 0.03, 0.22, 0.1, 0.0, 0.16, 0.2, 0.0, 0.01, 0.39, 0.23, 0.04, 0.03, 0.04, 0.0, 0.07, 0.32, 0.01, 0.02, 0.49, 0.39, 0.06, 0.3, 0.06, 0.01, 0.02, 0.33, 0.12, 0.0, 0.05, 0.02, 0.43, 0.16, 0.26, 0.01, 0.17, 0.01, 0.22, 0.26, 0.13, 0.0, 0.02, 0.07, 0.03, 0.17, 0.17, 0.0, 0.06, 0.08, 0.05, 0.0, 0.04, 0.01, 0.07, 0.02, 0.06, 0.02, 0.06, 0.01, 0.03, 0.09, 0.06, 0.02, 0.02, 0.07, 0.08, 0.01, 0.06, 0.01, 0.05], "other_optical_frequencies_cm-1": [78, 95, 101, 108, 113, 120, 128, 134, 145, 146, 159, 164, 174, 174, 177, 191, 191, 195, 202, 212, 222, 223, 237, 244, 247, 255, 264, 267, 279, 289, 291, 308, 313, 330, 338, 347, 356, 364, 367, 386, 394, 404, 407, 421, 422, 427, 437, 452, 453, 467, 503, 504, 506, 518, 528, 538, 569, 577, 583, 598, 644, 652, 676, 723, 764, 783, 812, 820, 840, 854, 916, 945], "highest_polar_longitudinal_frequency_cm-1": 971}, "measured": ["Measured: refractive index 1.95 (katoptrite, single crystal, at 589 nm, middle principal value).", "Measured: refractive index 1.92 (katoptrite, single crystal, at 589 nm, least principal value).", "Measured: refractive index 1.95 (katoptrite, single crystal, at 589 nm, greatest principal value)."], "ground_state": {"method": "r²SCAN+U", "program": "dft", "energy_above_hull_meV_per_atom": 0, "magnetic_order": "ferrimagnetic", "kind_of_order_is_decided_in_this_method": false}, "notes_on_the_results": {"notes": ["Of the 6.92 that the ions add to the mean permittivity, 0.49 comes from the vibration at 229 cm⁻¹ (kinetic energy 48% O, 30% Mn and 12% Sb). The lowest vibration that adds 0.1 or more is at 105 cm⁻¹ (78% Mn and 16% O), and adds 0.22. The polar vibrations' mean frequency, weighted by what each adds and taken over inverse squares, is 228 cm⁻¹. That leaves out those under 104 cm⁻¹, which together add only 0.10.", "The lowest optical vibration's kinetic energy is 65% Mn, 19% Sb and 13% O, and the highest one's 59% O and 40% Si.", "The structure's symmetry forbids piezoelectricity.", "For comparison, the crystal was relaxed again and calculated wholly in PBEsol, with a U of 3.9 eV on Mn. Its volume there is 0.3% larger. Its gap on the k-mesh is then 1.60 eV. That gives a mean electronic permittivity of 3.93 and a static one of 11.2, with the lowest vibration at 75 cm⁻¹. That relaxation, and any run in PBEsol with phonons or Berry phases, count in this record's times, but not in its values.", "The remaining notes are on the crystal's structure and ground state.", "The magnetic order is undecided, since most of the net moment is that of Mn spins, alone or in chains or layers, on which the other spins' couplings largely cancel, and no order was obtained that differs only in that these alternate."]}, "run_times": {"this_property": ["r²SCAN+U finite-difference Γ-point phonons with their ground state (49 atoms, 36 k-points, spin-polarised): 2.2 h on 16 vCPUs (Intel Xeon).", "r²SCAN+U single point with Berry-phase polarisation, 148 runs (49 atoms, 144 k-points, spin-polarised): 1.9 to 14 min each on 16 vCPUs, summing to 13 h.", "HSE06 single point (49 atoms, 10 k-points, spin-polarised): 2.8 min on 16 vCPUs (Intel Xeon).", "HSE06 DFPT permittivity and Born charges with their ground state (49 atoms, 10 k-points, further k-points of its own for the field's response, spin-polarised): 31 min on 32 vCPUs (Intel Xeon).", "PBEsol+U single point, 2 runs (49 atoms, spin-polarised): 38 s (20 k-points) and 40 s (80 k-points) on 16 vCPUs.", "PBEsol+U relaxation (49 atoms, 20 k-points, spin-polarised, 6 steps): 54 s on 16 vCPUs (Intel Xeon).", "PBEsol+U single point with band energies, 2 runs (49 atoms, 80 k-points, spin-polarised): 45 s (bands at 15 k-points) and 4.1 min (bands at 65 k-points) on 16 vCPUs.", "PBEsol+U DFPT Γ-point phonons, permittivity and Born charges with their ground state (49 atoms, 36 k-points, further k-points of its own for the field's response, spin-polarised): 96 min on 16 vCPUs (Intel Xeon).", "Together these used 292 vCPU-hours."]}}